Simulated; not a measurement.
{"formula": "YMg2Cu9", "space_group": "P6_3/mmc", "property": "dilute substitutional solute", "of": {"solute": "S"}, "method": {"name": "r²SCAN supercell, relaxed in a fixed cell and corrected for its strain", "program": "dft", "known_error": "In pure non-magnetic metals, plain r²SCAN missed 22 measured heats of solution by 0.13 eV on average and up to 0.5, 32 changes of volume by 0.6 Å³ and up to 3.8, with transition metals' the worst, and 18 bindings with a vacancy by 0.07 eV and up to 0.2, and all three heats at saturation were 0.3 to 0.7 eV too high; no compound was checked."}, "notes": ["One atom of S took the place of one of Cu or Mg or Y in a supercell of 96 atoms that repeats every 9.9 Å, and the atoms were relaxed in the fixed cell. Each of six unlike sites was calculated.", "An element's sites are numbered in the order in which the structure lists them."], "caution": "Some of these results are doubtful; see the notes after them.", "structure": {"cell": {"a": 4.965, "c": 16.014}, "sites": [["Y", "2c", "1/3", "2/3", 0.25], ["Mg", "4f", "1/3", "2/3", 0.0324], ["Cu", "2a", 0, 0, 0], ["Cu", "2b", 0, 0, 0.25], ["Cu", "2d", "1/3", "2/3", 0.75], ["Cu", "12k", 0.1678, 0.3356, 0.6234]], "relaxed_in": "r²SCAN", "starting_structure": "a calculated one from the Materials Project"}, "values": {"replaces": "Cu", "site": ["Cu", "2b", 0, 0, 0.25], "heat_of_solution_from_its_element_eV": -1.28, "chemical_potential_of_the_replaced_atom_for_that_heat_from_its_element_eV": -0.1, "heat_of_solution_at_saturation_eV": 2.11, "change_of_volume_Å3_per_solute_atom": 1.9}, "ground_state": {"method": "r²SCAN", "program": "dft", "energy_above_hull_meV_per_atom": 0, "magnetic_order": "none"}, "notes_on_the_results": {"notes": ["Its heat of solution on Cu2 is −1.28 eV, counted from orthorhombic S₈ (space group Fddd), so dissolving it gives off heat. That is for the growth of the host that favours the solute most, with a chemical potential, counted from the element at 0 K, of −0.10 eV for Cu, in equilibrium with solid MgCu₂ from the Materials Project and solid YMgCu₄ from the Materials Project. The heat would be −1.00 eV on Cu3, −0.68 eV on Cu1, −0.63 eV on Cu4, −0.28 eV on Mg and 0.73 eV on Y, in the growth that favours each. So those differences needn't be site preferences. The S prefers the site of Cu2 to that of Mg by 1.25 eV where the host is grown poorest in Cu, the site of Cu2 to that of Mg by 0.89 eV where it is poorest in Mg, and the site of Cu2 to that of Mg by 0.94 eV where it is poorest in Y. At saturation the heat on Cu2 is 2.11 eV, with chemical potentials, counted from the elements at 0 K, of −3.28 eV for S and 0.00 eV for Cu, in equilibrium with elemental Cu, solid MgCu₂ from the Materials Project and solid Y₇S₈ (structure by analogy). That heat depends on how stable solid Y₇S₈ really is, for which only a predicted structure was used. The higher the heat at saturation, the less dissolves.", "With the S on Cu2, relaxing moves the nearest atoms: 9 Cu by 0.07 Å outwards on average; 3 Y by 0.02 Å inwards. The S stays on the site, and as nearest neighbours has 9 Cu at 2.54 to 2.98 Å and 3 Y at 2.85 Å. By the cell's stress and the host's bulk modulus, each atom of S would swell the crystal by 1.9 Å³, or 13% of a mean atom's volume. This state has no moments, and no run started with one on the solute.", "On Cu3 the S would change the volume by +2.3 Å³, and has 9 Cu at 2.51 to 2.98 Å and 3 Y at 2.86 Å. On Cu1 it would change the volume by +1.7 Å³, and has 6 Cu at 2.46 Å and 6 Mg at 2.98 Å. On Cu4 it would change the volume by +2.5 Å³, and has 7 Cu at 2.43 to 2.61 Å and 3 Mg at 3.01 to 3.07 Å. On Mg it would change the volume by +1.6 Å³, ends 0.83 Å off the site, and has 6 Cu at 2.60 Å and 1 Y at 2.71 Å. On Y it would change the volume by −3.4 Å³, ends 0.99 Å off the site, and has 5 Cu at 2.37 to 2.59 Å and 1 Mg at 2.66 Å.", "No site between the atoms was calculated. Each cell was relaxed again after the S had been pushed 0.3 Å off its place, so that no symmetry could hold it. That lowered the cell's energy by 0.27 eV for the lone S on Y, and the results above are for that form. A lower form may still have been missed. Zero-point motion and the entropy of vibrations are left out."]}, "run_times": {"this_property": ["Choice of a supercell: 1 s on 16 vCPUs (Intel Xeon).", "r²SCAN single point, 17 runs: from 32 s (24 atoms, 576 k-points) to 9.8 min (96 atoms, 144 k-points) on 16 vCPUs, summing to 68 min.", "r²SCAN relaxation in a fixed cell, 19 runs (96 atoms, 18 k-points): from 68 s (4 steps) to 7.5 min (8 steps) on 16 vCPUs, summing to 72 min.", "Together these used 37 vCPU-hours.", "Its runs, timed or not, include those on the perfect crystal, but not any shared ones behind its elements' energies and its competing phases."]}}